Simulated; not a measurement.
{"title": "The residual resistivity of amorphous Ru35Ti65", "composition, at.%": {"Ru": 35.0, "Ti": 65.0}, "series": ["The residual resistivity of amorphous Ru–Ti"], "method": "The Kubo–Greenwood formula, summed by our own script on the levels and velocities of plane-wave PAW DFT in VASP 6.6.1, in r²SCAN, PBEsol and LDA, all on structures that PBEsol relaxed at 400 eV on 2×2×2 k-points. Each method has one self-consistent run on each cell, on 8 other inequivalent k-points, at 400 eV, with a Gaussian smearing of 0.1 eV and the PBE PAW datasets Ti_pv and Ru. The runs have no spin, and no moments were tried. A periodic cell conducts perfectly by itself, so each one's conductivity, as a mean over directions, was summed with an added scattering rate η of 0.1 to 0.5 eV (a Lorentzian's half width), and fitted to 1/(ρ + aη) + cη. The result is the cells' mean ρ, and the extrapolation is our own. The atoms are at rest, so it leaves out phonons, as well as grain boundaries, surfaces, spin–orbit coupling and localisation beyond the cell.", "structures found by": "Three glasses of 140 atoms in a cube were quenched on the learned potential PET-MAD-XS, which has no spin, with every mass set to 40 u. Each random packing was held at 4200 K for 4 ps, cooled to 1260 K at a fixed volume, in 20 ps, and then further at zero pressure. The learned potential PET-MAD relaxed its atoms, and PBEsol then relaxed those and its volume. That is a far faster quench than any real one, and a deposited film may be less dense, differently ordered, partly crystalline or of several phases.", "our tests": "We haven't tested the size of the glass's cell, or the speed of its quench.", "lab check": "This method missed its lab check on glasses. r²SCAN (or PBEsol, for one with moments) was off by a factor of 1.5 on average, where our limit for passing is 1.35, against the measured resistivities of 14 amorphous alloys of transition metals with Si, Al or N. It was too low for 12 of them, and sevenfold too low for the richest in Si. It also put two of Ti with Si in the wrong order, among three pairs that differ only in composition. All were of two elements, only one had N, and none had Cu, Ru, Rh, Ir, B, C, O or two transition metals.", "doubts": ["Some of these results are doubtful; see the notes after them."], "results": {"r²SCAN": {"the residual resistivity, in µΩ·cm": 157, "the same from each cell alone, µΩ·cm": [160, 161, 149], "the same from η of 0.2 to 0.6 eV, µΩ·cm": 157, "states at the Fermi level, per eV and atom": 0.95}, "PBEsol": {"the residual resistivity, in µΩ·cm": 143, "the same from each cell alone, µΩ·cm": [147, 146, 136], "the same from η of 0.2 to 0.6 eV, µΩ·cm": 143, "states at the Fermi level, per eV and atom": 1.1}, "LDA": {"the residual resistivity, in µΩ·cm": 139, "the same from each cell alone, µΩ·cm": [143, 142, 133], "the same from η of 0.2 to 0.6 eV, µΩ·cm": 139, "states at the Fermi level, per eV and atom": 1.1}}, "the methods' range, as % of their mean": 12, "each element's rough share of the states at the Fermi level within the atoms' spheres, in r²SCAN, %": {"Ru": 28, "Ti": 72}, "the relaxed cells, in PBEsol": {"density, g/cm³": 7.15, "shortest and typical distance from an atom of the first element to the nearest of the second, Å": {"Ru–Ru": [2.53, 2.8], "Ru–Ti": [2.29, 2.45], "Ti–Ti": [2.5, 2.74]}}, "the first cell": {"vectors, Å": [[12.95, 0.0, 0.0], [0.0, 12.95, 0.0], [0.0, 0.0, 12.95]], "atoms, Å": [["Ti", 5.67, 0.83, 0.5], ["Ti", 1.53, 12.79, 0.64], ["Ti", 3.49, 11.03, 3.9], ["Ti", 9.98, 2.75, 8.57], ["Ti", 10.36, 7.9, 8.88], ["Ti", 7.8, 5.17, 0.13], ["Ti", 11.65, 5.11, 7.8], ["Ti", 8.13, 8.5, 10.16], ["Ti", 4.0, 11.07, 10.52], ["Ti", 3.3, 1.65, 7.01], ["Ti", 8.35, 0.49, 2.45], ["Ti", 6.94, 4.94, 5.24], ["Ti", 0.61, 0.01, 7.81], ["Ti", 5.31, 7.53, 10.37], ["Ti", 7.27, 3.48, 7.45], ["Ti", 9.69, 10.31, 2.2], ["Ti", 3.82, 6.97, 7.89], ["Ti", 12.65, 7.54, 7.46], ["Ti", 1.58, 4.76, 3.55], ["Ti", 1.39, 12.75, 10.78], ["Ti", 10.29, 11.65, 12.63], ["Ti", 11.94, 10.37, 7.4], ["Ti", 3.07, 2.31, 1.4], ["Ti", 11.48, 5.91, 1.21], ["Ti", 8.38, 9.18, 6.81], ["Ti", 12.66, 1.78, 1.62], ["Ti", 8.65, 12.87, 8.94], ["Ti", 5.87, 0.42, 10.55], ["Ti", 1.75, 6.52, 5.79], ["Ti", 8.78, 9.35, 12.64], ["Ti", 5.34, 6.85, 0.72], ["Ti", 6.2, 10.06, 4.54], ["Ti", 0.64, 1.86, 5.49], ["Ti", 3.21, 11.6, 7.51], ["Ti", 8.67, 7.31, 1.72], ["Ti", 11.78, 6.2, 4.61], ["Ti", 10.9, 12.62, 3.52], ["Ti", 3.81, 8.7, 5.52], ["Ti", 10.48, 9.71, 4.95], ["Ti", 0.89, 12.55, 3.41], ["Ti", 2.01, 2.26, 9.36], ["Ti", 2.35, 8.2, 10.46], ["Ti", 5.37, 3.78, 0.88], ["Ti", 9.32, 4.83, 3.03], ["Ti", 12.32, 1.71, 9.94], ["Ti", 5.95, 7.09, 3.43], ["Ti", 1.14, 10.51, 5.44], ["Ti", 12.84, 10.61, 12.45], ["Ti", 12.49, 10.02, 3.11], ["Ti", 6.31, 11.15, 12.1], ["Ti", 7.98, 2.68, 4.44], ["Ti", 7.87, 2.79, 1.34], ["Ti", 1.63, 4.24, 7.51], ["Ti", 4.05, 10.94, 0.76], ["Ti", 1.09, 5.72, 12.42], ["Ti", 12.32, 6.5, 10.35], ["Ti", 5.38, 4.95, 11.37], ["Ti", 4.61, 4.07, 3.68], ["Ti", 8.74, 6.82, 4.81], ["Ti", 5.92, 0.51, 7.76], ["Ti", 5.87, 12.04, 2.65], ["Ti", 6.61, 9.41, 1.55], ["Ti", 4.02, 2.46, 11.56], ["Ti", 1.85, 8.96, 7.6], ["Ti", 5.05, 3.05, 9.13], ["Ti", 2.92, 4.9, 10.04], ["Ti", 3.13, 6.15, 2.01], ["Ti", 9.67, 12.05, 6.18], ["Ti", 3.95, 1.16, 4.25], ["Ti", 9.93, 6.67, 11.8], ["Ti", 5.53, 10.01, 7.07], ["Ti", 8.58, 6.12, 7.54], ["Ti", 11.46, 11.8, 10.0], ["Ti", 10.82, 1.71, 5.71], ["Ti", 7.7, 5.42, 10.11], ["Ti", 11.91, 3.69, 3.44], ["Ti", 8.05, 0.68, 12.1], ["Ti", 6.68, 10.71, 9.32], ["Ti", 1.29, 2.52, 12.06], ["Ti", 10.31, 1.34, 0.56], ["Ti", 6.2, 7.34, 6.12], ["Ti", 2.18, 8.4, 3.56], ["Ti", 12.78, 9.22, 9.78], ["Ti", 9.79, 4.31, 5.81], ["Ti", 2.46, 8.43, 0.56], ["Ti", 11.23, 8.67, 0.75], ["Ti", 6.97, 0.24, 4.94], ["Ti", 4.48, 4.5, 6.69], ["Ti", 11.8, 3.72, 11.97], ["Ti", 0.45, 7.18, 2.19], ["Ti", 9.16, 3.29, 11.47], ["Ru", 7.9, 11.64, 0.87], ["Ru", 3.52, 6.63, 11.95], ["Ru", 5.59, 2.34, 5.87], ["Ru", 8.0, 8.7, 3.6], ["Ru", 0.28, 4.16, 9.91], ["Ru", 4.11, 9.25, 8.87], ["Ru", 10.77, 7.94, 3.08], ["Ru", 9.72, 10.47, 8.48], ["Ru", 2.74, 3.42, 5.34], ["Ru", 7.43, 11.56, 6.91], ["Ru", 1.74, 10.48, 2.01], ["Ru", 1.56, 2.03, 3.2], ["Ru", 12.18, 12.25, 5.54], ["Ru", 12.45, 2.61, 7.62], ["Ru", 5.89, 1.93, 2.86], ["Ru", 3.99, 6.29, 4.77], ["Ru", 8.48, 1.4, 6.74], ["Ru", 2.11, 12.76, 5.58], ["Ru", 6.92, 4.84, 2.6], ["Ru", 3.66, 0.1, 12.19], ["Ru", 0.18, 8.02, 12.26], ["Ru", 12.06, 11.91, 1.51], ["Ru", 6.65, 2.9, 11.74], ["Ru", 7.18, 7.46, 12.2], ["Ru", 1.42, 6.47, 8.8], ["Ru", 4.88, 12.2, 5.75], ["Ru", 10.69, 9.33, 11.03], ["Ru", 3.54, 0.5, 9.33], ["Ru", 5.86, 5.4, 8.44], ["Ru", 11.04, 0.24, 8.02], ["Ru", 0.48, 4.19, 1.26], ["Ru", 1.59, 10.81, 9.18], ["Ru", 12.94, 4.29, 5.55], ["Ru", 10.1, 0.99, 10.81], ["Ru", 12.37, 0.49, 12.18], ["Ru", 6.73, 7.99, 8.35], ["Ru", 4.74, 9.12, 12.21], ["Ru", 10.1, 5.16, 9.73], ["Ru", 8.57, 11.25, 10.87], ["Ru", 7.62, 2.07, 9.47], ["Ru", 8.37, 11.36, 3.93], ["Ru", 12.9, 8.38, 5.05], ["Ru", 10.35, 3.86, 0.95], ["Ru", 10.05, 2.18, 3.16], ["Ru", 2.13, 10.48, 12.0], ["Ru", 3.18, 4.39, 0.11], ["Ru", 10.48, 7.46, 6.34], ["Ru", 3.51, 12.9, 2.19], ["Ru", 4.38, 8.97, 2.39]]}, "notes_on_the_results": {"doubts": ["A glass has some crystalline order, by its bonds' orientations or its Bragg peaks."]}, "run_times": ["melting and quenching, on the learned potential PET-MAD-XS, 3 runs (140 atoms): 490 to 930 s each on 4 vCPUs (AMD EPYC, Intel Xeon).", "relaxations with the learned potential PET-MAD, and not DFT, 3 runs (140 atoms): 23 to 33 s each on 4 vCPUs (Intel Xeon).", "PBEsol relaxation, in VASP, 7 runs (140 atoms): 526 to 4,738 s each on 32 vCPUs (AMD EPYC, Intel Xeon).", "r²SCAN single point with optical matrix elements, in VASP, 3 runs (140 atoms): 2,139 to 3,145 s each on 32 vCPUs (AMD EPYC).", "PBEsol single point with optical matrix elements, in VASP, 3 runs (140 atoms): 1,125 to 1,854 s each on 32 vCPUs (AMD EPYC).", "LDA single point with optical matrix elements, in VASP, 3 runs (140 atoms): 1,643 to 5,994 s each on 32 vCPUs (AMD EPYC)."]}